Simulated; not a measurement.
{"formula": "Gd2UN4", "space_group": "Pbam", "property": "orbital make-up of the electronic states", "method": {"name": "r²SCAN, with Löwdin's projections of the states", "program": "our DFT code", "known_error": "In our tests on 61 crystals, our DFT code and VASP agreed within 0.05 eV on a centre and 1 point on a share nine times in ten, but another choice of orbitals often changes a share by 10 to 60% of itself, and typically moves a centre by 0.1 eV, or by 0.3 for an early metal's d and 0.7 for a metal's p."}, "notes": ["Our DFT code projects the states on free atoms' orbitals, made orthogonal by Löwdin's method, and our own script averages over energy, so counts and shares are approximate.", "A shell's centre is the mean energy of the middle 80% of its filled states, over all its element's atoms, and its marks are the means around their 10% and 90% points. Its count includes its share of the bonds, so a formally empty shell has one too.", "What a shell has below the lowest energy that is counted, as in the 2s bands of N, O and F, is left out, so its count can be short.", "r²SCAN puts Gd's filled 4f states about 3 eV too high, and its empty ones too low.", "Energies are from the valence-band top, and states are counted down to −12 eV. A shell may have gaps between its marks, so its centre is a mean and needn't be a level. Weight in a distant band can pull a mark far out, and the centre too.", "In reality the 5f states of U are much changed by spin–orbit coupling and by correlation, which are left out, so their figures are only a rough guide.", "The shares of the highest filled and the lowest empty state are means over any states that are degenerate with them. Those within 0.3 eV can differ, since a flatter band nearby can outweigh that state.", "The rest of the states lies in shells that aren't named, such as most elements' outer s, or in no orbital, as between the atoms. Most metals' empty p shells aren't projected on, so their neighbours' counts and shares take in part of that weight.", "The d shells of Gd and U are wide enough to take in part of the neighbours' states, so their weight in the filled states can be too high.", "These states are calculated without spin–orbit coupling, which would split Gd 4f.", "The remaining notes are on the crystal's structure and ground state.", "In our tests against measurement, r²SCAN bound U₂N₃ too strongly, by 0.12 to 0.15 eV per atom, though it had UN's formation energy right.", "The gap in r²SCAN is typically 20 to 30% too narrow, by our tests.", "With spin–orbit coupling a gap in r²SCAN is usually too narrow, so it needn't be nearer the real one than the gap without.", "r²SCAN can choose the wrong magnetic order, or give one to a crystal that really has none."], "values": {"filled_shells": {"Gd 5d": {"electrons_per_atom": 1.5, "centre_eV": -2.5, "lower_mark_eV": -7.2, "upper_mark_eV": -1.0}, "Gd 4f": {"electrons_per_atom": 7.1, "centre_eV": -3.69, "lower_mark_eV": -3.9, "upper_mark_eV": -3.3}, "U 6d": {"electrons_per_atom": 1.9, "centre_eV": -3.08, "lower_mark_eV": -4.3, "upper_mark_eV": -1.6}, "U 5f": {"electrons_per_atom": 2.6, "centre_eV": -1.52, "lower_mark_eV": -3.6, "upper_mark_eV": -0.5}, "N 2p": {"electrons_per_atom": 3.8, "centre_eV": -2.17, "lower_mark_eV": -3.8, "upper_mark_eV": -0.8}}, "shares_within_0.3_eV_of_the_valence_band_top_percent": {"N 2p": 60, "U 5f": 26, "Gd 5d": 5, "Gd 4f": 2, "the rest": 6}, "shares_within_0.3_eV_of_the_conduction_band_bottom_percent": {"U 5f": 81, "Gd 5d": 12, "N 2p": 3, "Gd 4f": 1, "U 6d": 1, "the rest": 1}, "shares_of_the_highest_filled_state_percent": {"N 2p": 57, "U 5f": 34, "Gd 4f": 2, "the rest": 7}, "shares_of_the_lowest_empty_state_percent": {"U 5f": 77, "Gd 5d": 16, "N 2p": 4, "Gd 4f": 1, "the rest": 1}}, "structure": {"cell": {"a": 5.856, "b": 9.808, "c": 3.552}, "sites": [["Gd", "4g", 0.0638, 0.3228, 0], ["U", "2b", 0, 0, 0.5], ["N", "4g", 0.2297, 0.0439, 0], ["N", "4h", 0.1431, 0.808, 0.5]], "relaxed_in": "r²SCAN", "starting_structure": "a guess, made by putting other elements into another crystal's structure, and relaxing or resizing it with learned potentials"}, "ground_state": {"method": "r²SCAN", "program": "our DFT code", "energy_above_hull_meV_per_atom": 0, "magnetic_order": "antiferromagnetic"}, "run_times": {"this_property": ["Our DFT code, r²SCAN single point with density of states (14 atoms, 105 k-points, 960-point k-mesh for the density of states, spin-polarised): 2.9 min on 16 vCPUs (Intel Xeon)."]}}